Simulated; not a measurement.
{"material": "amorphous In₃₆Zn₃₆Ge₂₈ oxide", "family": "amorphous oxide semiconductors", "design": {"base": "Zn", "second": "Ge", "second_percent": 28, "third": "In", "third_percent": 36, "fourth": null, "fourth_percent": 0}, "nominal_atomic_percent": {"Ge": 11.38, "In": 14.63, "O": 59.35, "Zn": 14.63}, "method": "One cell of this glass, which learned potentials quenched from the melt and DFT then relaxed. One cell's values scatter about the glass's. Springs kept the hot anions from pairing. So fast a quench leaves more disorder than a real glass has, and the composition may really crystallise or unmix. VASP then calculated the cells in r²SCAN+rVV10 at one k-point, without spin. A cell counts as relaxed if no force is over 0.15 eV/Å. A learned potential proposes how the ions follow a strain or a field, and directions in which it slides are pinned. That can leave one cell's modulus a fifth too high. The moduli are Voigt's averages, an upper bound. Neighbours are counted within 1.32 times the cation's usual distance to its three nearest anions, and their means are over the cations. The mean bond length averages each kind of bond's median. The formation energy is from the elements' crystals and molecules, whose runs had their own cutoff and k-meshes, with no correction. The electrons' responses are plain r²SCAN's. ε∞ is from our DFT code, by perturbation theory on a 3×3×3 mesh, with the cells as VASP had relaxed them. The ions' part of κ is VASP's, with Born charges from a finite field at one k-point. The spectrum is VASP's, of independent electrons on a 3×3×3 mesh, with the empty bands raised by HSE06's shift. Tauc's line is fitted where α is 30,000 to 200,000 per cm, and no gap is given where it ends well below the cells' lowest transitions. The index is at 633 nm, from our DFT code's ε∞, with that spectrum's dispersion.", "check_against_measurements": {"summary": "Against measurements on dense films and bulk glasses of oxides and oxynitrides, this method's mean error, and its root-mean-square error in a change, were: density 1% low and 5% (45 cases); Young's modulus 18% low and 21% (29 cases); index 1% high and 3% (34 cases); dielectric constant κ 3% low and 37% (76 cases); Tauc gap 13% low and 23% (31 cases, and 1 with no value). Over amorphous materials of all sorts, they were 1% high and 2% for 50 bond lengths, and 1% high and 13% for 53 coordination numbers. No formation energy or thermal conductivity was compared. Those cases had ε∞ from VASP's finite field at one k-point, so the index and κ with our DFT code's ε∞ haven't been compared with measurements.", "properties": {"density": {"bar": "met", "least_change_taken_as_resolved": "12%"}, "Young's modulus": {"bar": "missed, with an error in a change of 21% (23% among films), against a bar of 11% and 64% for predicting no change", "least_change_taken_as_resolved": "26%"}, "refractive index": {"bar": "missed, with an error in a change of 4.1% among films, against a bar of 3.5% and 19% for predicting no change", "least_change_taken_as_resolved": "7%"}, "dielectric constant κ": {"bar": "missed, with an error in a change of 37% (45% among films), against a bar of 15% and 90% for predicting no change", "least_change_taken_as_resolved": "57%"}, "mean bond length": {"bar": "missed, with an error in a change of 2.7% among films, against a bar of 2% and 22% for predicting no change", "least_change_taken_as_resolved": "4%"}, "mean coordination number": {"bar": "missed, with an error in a change of 13% (15% among films), against a bar of 10% and 69% for predicting no change", "least_change_taken_as_resolved": "17%"}}}, "atoms_in_the_cell": {"Ge": 11, "In": 14, "O": 57, "Zn": 14}, "density_g_per_cm3": 5.753, "youngs_modulus_gpa": 84.784, "mean_coordination": 4.744, "mean_bond_length_angstrom": 2.001, "formation_energy_ev_per_atom": -1.708, "static_dielectric_constant": 13.395, "refractive_index": 2.035, "bulk_modulus_gpa": 85.571, "shear_modulus_gpa": 31.758, "electronic_dielectric_constant": 3.955, "hse06_gap_between_levels_at_gamma_ev": 2.415, "failures": [], "structure_from_the_learned_potential": {"cubic_cell_side_angstrom": 10.713, "positions_angstrom": {"Ge": [[1.896, 8.1, 9.664], [7.854, 4.431, 9.573], [7.124, 8.096, 8.642], [2.691, 5.499, 7.025], [2.681, 7.912, 5.123], [0.569, 1.536, 8.486], [7.672, 9.998, 6.241], [7.908, 6.829, 2.701], [2.712, 10.104, 1.256], [5.384, 5.932, 5.471], [4.527, 4.908, 2.456]], "In": [[9.023, 3.581, 6.421], [4.328, 8.923, 7.701], [10.548, 6.251, 0.73], [5.323, 8.798, 3.816], [10.556, 9.06, 2.99], [10.129, 6.43, 8.104], [10.711, 5.842, 4.4], [6.427, 1.367, 8.514], [5.915, 2.956, 5.138], [8.659, 3.523, 2.944], [3.749, 1.835, 2.8], [1.458, 2.834, 5.531], [0.308, 10.256, 6.014], [4.697, 6.197, 10.185]], "O": [[5.282, 2.297, 7.006], [9.45, 5.189, 9.641], [8.615, 7.002, 1.093], [8.198, 8.982, 9.665], [7.931, 2.748, 4.858], [3.517, 0.933, 0.954], [0.12, 10.576, 8.065], [3.871, 9.085, 2.061], [7.503, 5.249, 3.258], [1.351, 10.451, 2.28], [2.835, 7.026, 10.692], [4.437, 0.184, 8.269], [8.021, 3.603, 0.401], [3.0, 3.995, 6.202], [10.039, 0.208, 4.255], [9.22, 7.408, 3.862], [7.89, 3.307, 8.205], [9.542, 5.738, 6.196], [3.761, 7.286, 3.878], [9.116, 9.01, 6.211], [3.865, 9.191, 5.633], [4.937, 4.752, 4.192], [10.131, 1.595, 9.821], [0.895, 7.521, 2.069], [5.252, 2.578, 9.808], [10.473, 3.735, 4.764], [4.94, 3.288, 1.946], [6.498, 9.102, 7.264], [7.389, 1.793, 2.339], [8.026, 0.643, 7.275], [7.463, 0.771, 10.233], [1.224, 5.365, 8.009], [1.726, 6.441, 5.611], [0.954, 4.394, 0.263], [10.326, 5.03, 2.502], [2.811, 5.202, 2.365], [2.445, 8.113, 8.014], [5.238, 6.12, 1.461], [6.867, 10.204, 4.699], [1.192, 8.814, 4.766], [2.098, 2.206, 9.036], [8.034, 6.891, 7.829], [4.08, 6.623, 6.512], [6.338, 5.231, 9.367], [0.037, 2.629, 7.211], [2.177, 9.707, 10.337], [0.219, 7.567, 9.712], [6.408, 7.273, 5.033], [5.476, 7.925, 9.26], [6.822, 8.234, 2.457], [1.887, 2.548, 3.363], [9.011, 10.061, 1.911], [6.21, 4.746, 6.423], [4.62, 1.417, 4.553], [1.955, 0.907, 6.102], [3.66, 5.02, 8.656], [10.051, 2.324, 1.855]], "Zn": [[8.978, 0.023, 9.051], [8.125, 0.417, 3.496], [8.759, 1.071, 0.944], [0.428, 1.277, 3.022], [1.296, 4.002, 2.177], [3.857, 1.008, 6.43], [3.716, 1.364, 9.716], [8.257, 7.194, 5.768], [5.261, 3.969, 8.104], [6.369, 2.441, 0.728], [2.013, 4.17, 9.418], [7.917, 8.888, 0.857], [10.093, 3.267, 0.079], [2.836, 7.221, 2.042]]}}, "structure_relaxed_by_dft": {"cubic_cell_side_angstrom": 10.691, "positions_angstrom": {"Ge": [[1.88, 8.097, 9.627], [7.841, 4.425, 9.565], [7.102, 8.058, 8.623], [2.687, 5.488, 7.016], [2.682, 7.894, 5.108], [0.573, 1.52, 8.476], [7.678, 9.972, 6.228], [7.868, 6.822, 2.689], [2.692, 10.094, 1.24], [5.382, 5.927, 5.456], [4.5, 4.903, 2.461]], "In": [[9.0, 3.569, 6.41], [4.325, 8.904, 7.675], [10.521, 6.24, 0.724], [5.308, 8.816, 3.805], [10.514, 9.042, 2.991], [10.103, 6.433, 8.079], [0.002, 5.836, 4.384], [6.432, 1.364, 8.496], [5.904, 2.944, 5.116], [8.634, 3.528, 2.931], [3.745, 1.804, 2.8], [1.456, 2.829, 5.527], [0.313, 10.228, 6.01], [4.676, 6.181, 10.172]], "O": [[5.29, 2.29, 6.986], [9.444, 5.174, 9.615], [8.585, 6.983, 1.08], [8.191, 8.938, 9.64], [7.92, 2.734, 4.841], [3.484, 0.954, 0.938], [0.137, 10.528, 8.065], [3.869, 9.091, 2.046], [7.461, 5.239, 3.257], [1.333, 10.426, 2.275], [2.823, 7.028, 10.665], [4.445, 0.178, 8.261], [8.008, 3.602, 0.422], [3.007, 3.975, 6.201], [10.019, 0.211, 4.262], [9.188, 7.398, 3.846], [7.874, 3.289, 8.201], [9.529, 5.718, 6.176], [3.769, 7.278, 3.858], [9.121, 8.97, 6.211], [3.858, 9.19, 5.614], [4.913, 4.738, 4.194], [10.118, 1.582, 9.821], [0.881, 7.505, 2.071], [5.256, 2.584, 9.786], [10.453, 3.723, 4.746], [4.91, 3.279, 1.948], [6.494, 9.082, 7.249], [7.36, 1.798, 2.339], [8.038, 0.644, 7.26], [7.45, 0.739, 10.21], [1.213, 5.36, 7.998], [1.739, 6.408, 5.588], [0.966, 4.394, 0.271], [10.286, 5.018, 2.493], [2.784, 5.203, 2.369], [2.429, 8.1, 7.974], [5.227, 6.112, 1.464], [6.871, 10.181, 4.687], [1.18, 8.781, 4.758], [2.098, 2.205, 9.016], [8.011, 6.853, 7.802], [4.083, 6.62, 6.504], [6.331, 5.242, 9.359], [0.027, 2.61, 7.2], [2.155, 9.709, 10.296], [0.204, 7.566, 9.69], [6.394, 7.277, 5.011], [5.451, 7.904, 9.241], [6.788, 8.232, 2.438], [1.901, 2.543, 3.372], [8.987, 10.045, 1.906], [6.225, 4.746, 6.407], [4.624, 1.38, 4.545], [1.951, 0.902, 6.104], [3.659, 5.015, 8.64], [10.031, 2.323, 1.858]], "Zn": [[8.978, 10.686, 9.038], [8.119, 0.436, 3.495], [8.745, 1.075, 0.933], [0.431, 1.285, 3.027], [1.282, 3.98, 2.184], [3.856, 1.0, 6.425], [3.715, 1.365, 9.689], [8.235, 7.161, 5.745], [5.267, 3.967, 8.081], [6.343, 2.438, 0.737], [2.012, 4.164, 9.397], [7.873, 8.887, 0.846], [10.087, 3.265, 0.079], [2.827, 7.221, 2.033]]}}, "run_times": ["r²SCAN response to a field in our DFT code, 4 runs (96 atoms): 26 to 30 s each on one H100."]}